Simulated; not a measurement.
{"material": "AuCd3", "space_group": "P6_3cm (185)", "method": "Plane-wave PAW DFT in our DFT code, on a perfect, fully ordered crystal, which may really be disordered, or stable only at another pressure or temperature. The main method, r²SCAN, relaxed it at 0 K within its space group, and searched its primitive cell for a lower electronic or magnetic state. Its Fermi surface is in r²SCAN, PBEsol, LAK (the meta-GGA of Lebeda, Aschebrock and Kümmel), HSE06 and r²SCAN with spin–orbit coupling, all from that structure and any moments, with no further search. Spin–orbit coupling is left out unless it's named. The interpolated bands were cut into sheets at a row of energies, for a thermal mean at 295 K, and Chambers's formula was summed over the electrons' semiclassical orbits on them, without magnetic breakdown. Except in any section on phonons, the scattering isn't calculated. Every state is assumed to have either the same mean free path λ or the same relaxation time, whose size then cancels from the weak-field Hall coefficient. In r²SCAN, PBEsol, LAK, HSE06 and r²SCAN with spin–orbit coupling the sheets are the program's coarser ones, since the run with the usual ones failed. The Hall tensors for assumed scattering in r²SCAN, PBEsol, LAK and HSE06, at 295 K, and any bands' parts of them, come instead from further runs, in which our own code summed the weak-field limit of Chambers's formula over the sheets' triangles, with no orbits. Those sheets were cut at the usual accuracy.", "definitions": "The Hall tensor R is that of E = (R B) × J, and is negative for electrons. Its mean is a third of its trace. The Hall density is 1/|eR|, from that mean, and counts the carriers only for a single round pocket. ρλ is the resistivity times an equal path, and its mean is that of the mean conductivity. The Hall mobility is the size of the mean R over the mean resistivity, so in an anisotropic metal it mixes directions. It's left out where the anisotropy is extreme, or puts it above the mobility for every choice of axes. The ballistic conductance is per area of the named plane. x lies along a, y in the plane of a and b, and z at right angles to both.", "tests": "Our tests, as shares of a Hall tensor's largest component (or of 0.5e-10 m³/C, if that is more), for assumed scattering: in the main method, finer meshes and sheets moved about 4,000 metals' tensors at 0 K by a median 0.3%, about one in 100 by over 10%, and the worst by 56%. Our own sum over the triangles stands in for the orbits where the usual sheets failed, where ρλ differs over tenfold between directions, or where the tensors at 0 and 295 K lie very far apart. In PBEsol, VASP with BoltzTraP2 repeated 131 cells of up to 8 atoms within a median 2.5% for equal paths and 5% for equal times, though a tenth were over about 20% off, and the worst 73%. The finer settings moved the mean transverse magnetoresistance at 100 T nm by a median 0.3% of itself and up to 20%, where it's over 0.001%. HSE06's k-mesh is twice as coarse as the others', and neither it nor the phonons' meshes were tested.", "lab_check": "Our Hall coefficients missed their lab check, which was fixed beforehand for equal paths. In 15 nonmagnetic compounds at room temperature, two of them silicides and none an aluminide, the main method's differed from the measured ones by a median 59%, with one sign wrong, and 5 of 14 elements' signs were wrong too. For equal times the compounds' differed by 57%, with no sign wrong. With the phonons' own scattering they differed by 39%, with no sign wrong, in the 14 that gave a value. Most of the measurements are of films or were read off figures, and three doubtful ones were left out. Other studies of three of our worst misses, which we looked for only afterwards, differ from those used by up to tenfold and lie nearer to ours, so these figures may overstate our errors up to twofold.", "series": ["The Au–Cd system: Hall coefficients"], "doubts": ["Some of these results are doubtful; see the notes after them."], "with_the_phonons'_scattering": "Its phonons weren't calculated, so its stability is unchecked too.", "Hall_coefficient_at_295_K_for_assumed_scattering_1e-10_m3_C": {"r²SCAN": {"equal_mean_free_paths": {"field along a": 3.22, "field along c": -2.26, "mean": 1.4}, "equal_relaxation_times": {"field along a": 2.24, "field along c": -0.088, "mean": 1.47}}, "PBEsol": {"equal_mean_free_paths": {"field along a": 2.63, "field along c": -1.99, "mean": 1.09}, "equal_relaxation_times": {"field along a": 2.05, "field along c": -0.198, "mean": 1.3}}, "LAK": {"equal_mean_free_paths": {"field along a": 3.23, "field along c": -2.36, "mean": 1.36}, "equal_relaxation_times": {"field along a": 2.34, "field along c": -0.307, "mean": 1.46}}, "HSE06": {"equal_mean_free_paths": {"field along a": 3.11, "field along c": -2.56, "mean": 1.22}, "equal_relaxation_times": {"field along a": 1.97, "field along c": -0.318, "mean": 1.21}}, "r²SCAN with spin–orbit coupling": {"equal_mean_free_paths": {"field along a": 2.54, "field along c": -1.54, "mean": 1.18}, "equal_relaxation_times": {"field along a": 1.55, "field along c": 0.45, "mean": 1.18}}}, "its_mean_for_equal_paths": {"sign": "All 5 methods with a value have it positive, though they share that assumption.", "range_across_methods_1e-10_m3_C": 0.31, "as_percent_of_their_mean_size": 25.0}, "from_that_mean": {"r²SCAN": {"sign": "as of holes", "Hall_density_1e22_per_cm3": 4.47, "Hall_density_per_atom": 0.932, "Hall_mobility_for_each_nm_of_path_cm2_V_s": 0.877}, "PBEsol": {"sign": "as of holes", "Hall_density_1e22_per_cm3": 5.71, "Hall_density_per_atom": 1.19, "Hall_mobility_for_each_nm_of_path_cm2_V_s": 0.698}, "LAK": {"sign": "as of holes", "Hall_density_1e22_per_cm3": 4.57, "Hall_density_per_atom": 0.953, "Hall_mobility_for_each_nm_of_path_cm2_V_s": 0.858}, "HSE06": {"sign": "as of holes", "Hall_density_1e22_per_cm3": 5.11, "Hall_density_per_atom": 1.07, "Hall_mobility_for_each_nm_of_path_cm2_V_s": 0.774}, "r²SCAN with spin–orbit coupling": {"sign": "as of holes", "Hall_density_1e22_per_cm3": 5.28, "Hall_density_per_atom": 1.1, "Hall_mobility_for_each_nm_of_path_cm2_V_s": 0.701}}, "by_band_in_r²SCAN_for_equal_paths": {"about": "The bands near the Fermi level, upwards in energy, but for those with next to no part. Two that a screw axis sticks together on a face of the zone count as one.", "bands": [{"percent_of_the_conductivity": 15.6, "part_of_the_mean_Hall_coefficient_1e-10_m3_C": 5.41}, {"percent_of_the_conductivity": 59.8, "part_of_the_mean_Hall_coefficient_1e-10_m3_C": -0.647}, {"percent_of_the_conductivity": 24.6, "part_of_the_mean_Hall_coefficient_1e-10_m3_C": -3.37}]}, "magnetoresistance": {"about": "The rise of the resistivity in a field, in % and to no finer than 0.001, for equal paths. It depends only on the field times the path. A mean is over fields and currents along x, y and z. These values have no lab check.", "transverse_mean": {"r²SCAN": {"100 T nm": 9.8, "1000 T nm": 120.0}, "PBEsol": {"100 T nm": 10.0, "1000 T nm": 130.0}, "LAK": {"100 T nm": 9.8, "1000 T nm": 120.0}, "HSE06": {"100 T nm": 9.2, "1000 T nm": 120.0}, "r²SCAN with spin–orbit coupling": {"100 T nm": 8.9, "1000 T nm": 110.0}}, "longitudinal_mean": {"r²SCAN": {"100 T nm": 5.2, "1000 T nm": 45.0}, "PBEsol": {"100 T nm": 5.6, "1000 T nm": 46.0}, "LAK": {"100 T nm": 5.2, "1000 T nm": 45.0}, "HSE06": {"100 T nm": 4.7, "1000 T nm": 44.0}, "r²SCAN with spin–orbit coupling": {"100 T nm": 4.6, "1000 T nm": 39.0}}, "in_r²SCAN_at_100_T_nm": {"field along x": {"current along x": 6.2, "current along y": 12.0, "current along z": 7.7}, "field along y": {"current along x": 12.0, "current along y": 6.2, "current along z": 7.8}, "field along z": {"current along x": 9.8, "current along y": 9.8, "current along z": 3.3}}}, "Fermi_surface": {"r²SCAN": {"rho_lambda_1e-16_ohm_m2": {"along a": 14.7, "along c": 19.1, "mean": 15.9}, "mean_speed_1e5_m_s": 12.4, "ballistic_conductance_1e15_S_m2": {"(0001)": 0.413, "(10-10)": 0.474, "(11-20)": 0.488, "(10-11)": 0.474}}, "PBEsol": {"rho_lambda_1e-16_ohm_m2": {"along a": 14.5, "along c": 18.7, "mean": 15.7}, "mean_speed_1e5_m_s": 12.0, "ballistic_conductance_1e15_S_m2": {"(0001)": 0.42, "(10-10)": 0.481, "(11-20)": 0.496, "(10-11)": 0.482}}, "LAK": {"rho_lambda_1e-16_ohm_m2": {"along a": 14.7, "along c": 19.2, "mean": 15.9}, "mean_speed_1e5_m_s": 12.5, "ballistic_conductance_1e15_S_m2": {"(0001)": 0.412, "(10-10)": 0.476, "(11-20)": 0.49, "(10-11)": 0.474}}, "HSE06": {"rho_lambda_1e-16_ohm_m2": {"along a": 14.6, "along c": 18.7, "mean": 15.8}, "mean_speed_1e5_m_s": 13.7, "ballistic_conductance_1e15_S_m2": {"(0001)": 0.422, "(10-10)": 0.478, "(11-20)": 0.493, "(10-11)": 0.479}}, "r²SCAN with spin–orbit coupling": {"rho_lambda_1e-16_ohm_m2": {"along a": 15.6, "along c": 20.0, "mean": 16.9}, "mean_speed_1e5_m_s": 11.8, "ballistic_conductance_1e15_S_m2": {"(0001)": 0.39, "(10-10)": 0.448, "(11-20)": 0.46, "(10-11)": 0.448}}}, "at_0_K": {"Hall_coefficient_1e-10_m3_C": {"r²SCAN": {"equal_mean_free_paths": {"field along a": 3.69, "field along c": -4.39, "mean": 0.994}, "equal_relaxation_times": {"field along a": 2.53, "field along c": -0.408, "mean": 1.55}}}, "largest_change_of_a_component_with_finer_meshes_and_sheets_in_r²SCAN": {"equal_mean_free_paths": {"1e-10_m3_C": 0.026, "percent_of_the_largest_component": 0.6}, "equal_relaxation_times": {"1e-10_m3_C": 0.015, "percent_of_the_largest_component": 0.6}}}, "copper_calculated_likewise": {"Hall_coefficient_at_295_K_1e-10_m3_C": {"with_the_phonons'_scattering": {"r²SCAN": -0.399, "PBEsol": -0.389, "RPBE": -0.477}, "equal_mean_free_paths": {"r²SCAN": -0.357, "PBEsol": -0.358, "LAK": -0.35, "HSE06": -0.375}, "equal_relaxation_times": {"r²SCAN": -0.452, "PBEsol": -0.453, "LAK": -0.444, "HSE06": -0.472}}, "transverse_magnetoresistance_at_100_T_nm_percent": {"r²SCAN": 0.027, "PBEsol": 0.027, "LAK": 0.027, "HSE06": 0.028}}, "structure_in_r²SCAN": {"conventional_cell": {"lengths_A": [8.2141, 8.2141, 8.5611], "angles_deg": [90.0, 90.0, 120.0]}, "primitive_vectors_A": [[8.2141, 0.0, 0.0], [-4.107, 7.1136, 0.0], [0.0, 0.0, 8.5611]], "fractional_sites": [["Au", 0.3296, 0.0, 0.0002], ["Au", 0.0, 0.3296, 0.0002], ["Au", 0.6704, 0.6704, 0.0002], ["Au", 0.6704, 0.0, 0.5002], ["Au", 0.0, 0.6704, 0.5002], ["Au", 0.3296, 0.3296, 0.5002], ["Cd", 0.0, 0.0, 0.075], ["Cd", 0.0, 0.0, 0.575], ["Cd", 0.3333, 0.6667, 0.4587], ["Cd", 0.6667, 0.3333, 0.9587], ["Cd", 0.3333, 0.6667, 0.9587], ["Cd", 0.6667, 0.3333, 0.4587], ["Cd", 0.2971, 0.0, 0.3288], ["Cd", 0.0, 0.2971, 0.3288], ["Cd", 0.7029, 0.7029, 0.3288], ["Cd", 0.7029, 0.0, 0.8288], ["Cd", 0.0, 0.7029, 0.8288], ["Cd", 0.2971, 0.2971, 0.8288], ["Cd", 0.3648, 0.0, 0.6717], ["Cd", 0.0, 0.3648, 0.6717], ["Cd", 0.6352, 0.6352, 0.6717], ["Cd", 0.6352, 0.0, 0.1717], ["Cd", 0.0, 0.6352, 0.1717], ["Cd", 0.3648, 0.3648, 0.1717]]}, "notes_on_the_results": {"doubts": ["In HSE06 the program warned of a possible lower state, with a gap or unpaired spins, though true metals can get that warning too. None was searched for.", "In r²SCAN its bands' parts of the mean Hall coefficient for equal paths nearly cancel, so unequal scattering could change even its sign.", "In r²SCAN with spin–orbit coupling the run for a better Hall tensor at 295 K gave no value, so it's that of the program's orbits, and may be 10% off or much more."]}, "run_times": ["r²SCAN relaxation of the crystal, with a search for lower electronic states, in our DFT code (24 atoms): 487 s on 32 vCPUs (Intel Xeon).", "r²SCAN Fermi sheets at 295 K, with their orbits in a magnetic field, in our DFT code, in which at least one calculation stopped for want of memory, 2 runs: 353 to 527 s each on 16 vCPUs (AMD EPYC, Intel Xeon).", "r²SCAN Fermi sheets at 295 K, with their orbits in a magnetic field, in our DFT code, in which at least one calculation stopped for want of memory: 497 s on 32 vCPUs (AMD EPYC 9755).", "r²SCAN Fermi sheets at 295 K, with their orbits in a magnetic field, in our DFT code (24 atoms): 740 s on 32 vCPUs (Intel Xeon).", "r²SCAN Fermi sheets at 0 K, with their orbits in a magnetic field, in our DFT code, in which at least one calculation stopped for want of memory, 2 runs: 528 to 781 s each on 16 vCPUs (Intel Xeon).", "r²SCAN Fermi sheets at 0 K, with their orbits in a magnetic field, in our DFT code, 2 runs (24 atoms): 242 to 573 s each on 32 vCPUs (AMD EPYC, AMD EPYC 9755).", "PBEsol Fermi sheets at 295 K, with their orbits in a magnetic field, in our DFT code, in which at least one calculation stopped for want of memory, 2 runs: 433 to 802 s each on 16 vCPUs (Intel Xeon).", "PBEsol Fermi sheets at 295 K, with their orbits in a magnetic field, in our DFT code, in which at least one calculation stopped for want of memory: 464 s on 32 vCPUs (Intel Xeon).", "PBEsol Fermi sheets at 295 K, with their orbits in a magnetic field, in our DFT code (24 atoms): 420 s on 32 vCPUs (AMD EPYC).", "LAK Fermi sheets at 295 K, with their orbits in a magnetic field, in our DFT code, in which at least one calculation stopped for want of memory, 2 runs: 287 to 500 s each on 16 vCPUs (AMD EPYC, Intel Xeon).", "LAK Fermi sheets at 295 K, with their orbits in a magnetic field, in our DFT code, in which at least one calculation stopped for want of memory: 860 s on 32 vCPUs (Intel Xeon).", "LAK Fermi sheets at 295 K, with their orbits in a magnetic field, in our DFT code (24 atoms): 668 s on 32 vCPUs (Intel Xeon).", "HSE06 Fermi sheets at 295 K, with their orbits in a magnetic field, in our DFT code, in which at least one calculation stopped for want of memory, 2 runs: 272 to 958 s each on 16 vCPUs (AMD EPYC).", "HSE06 Fermi sheets at 295 K, with their orbits in a magnetic field, in our DFT code (24 atoms): 704 s on 32 vCPUs (AMD EPYC 9755).", "r²SCAN with spin–orbit coupling Fermi sheets at 295 K, with their orbits in a magnetic field, in our DFT code, in which at least one calculation stopped for want of memory, 2 runs: 854 to 2,098 s each on 16 vCPUs (AMD EPYC, Intel Xeon).", "r²SCAN with spin–orbit coupling Fermi sheets at 295 K, with their orbits in a magnetic field, in our DFT code, in which at least one calculation stopped for want of memory: 2,018 s on 32 vCPUs (Intel Xeon).", "r²SCAN with spin–orbit coupling Fermi sheets at 295 K, with their orbits in a magnetic field, in our DFT code (24 atoms): 6,166 s on 32 vCPUs (Intel Xeon).", "r²SCAN Fermi sheets at 295 K, for the sum over their triangles, in our DFT code, in which at least one calculation stopped for want of memory: 934 s on 16 vCPUs (Intel Xeon).", "r²SCAN Fermi sheets at 295 K, for the sum over their triangles, in our DFT code (24 atoms): 8,102 s on 32 vCPUs (Intel Xeon).", "PBEsol Fermi sheets at 295 K, for the sum over their triangles, in our DFT code, in which at least one calculation stopped for want of memory: 465 s on 16 vCPUs (Intel Xeon).", "PBEsol Fermi sheets at 295 K, for the sum over their triangles, in our DFT code, in which at least one calculation stopped for want of memory: 144 s on 32 vCPUs (AMD EPYC).", "PBEsol Fermi sheets at 295 K, for the sum over their triangles, in our DFT code (24 atoms): 5,845 s on 32 vCPUs (AMD EPYC).", "LAK Fermi sheets at 295 K, for the sum over their triangles, in our DFT code, in which at least one calculation stopped for want of memory: 292 s on 16 vCPUs (AMD EPYC).", "LAK Fermi sheets at 295 K, for the sum over their triangles, in our DFT code (24 atoms): 6,533 s on 32 vCPUs (AMD EPYC).", "HSE06 Fermi sheets at 295 K, for the sum over their triangles, in our DFT code, in which at least one calculation stopped for want of memory: 876 s on 16 vCPUs (Intel Xeon).", "HSE06 Fermi sheets at 295 K, for the sum over their triangles, in our DFT code (24 atoms): 9,901 s on 32 vCPUs (Intel Xeon 6975P-C).", "r²SCAN with spin–orbit coupling Fermi sheets at 295 K, for the sum over their triangles, in our DFT code, in which at least one calculation stopped for want of memory: 1,754 s on 16 vCPUs (Intel Xeon).", "r²SCAN with spin–orbit coupling Fermi sheets at 295 K, for the sum over their triangles, in our DFT code, in which at least one calculation stopped for want of memory, 2 runs: 1,412 to 2,468 s each on 32 vCPUs (AMD EPYC, Intel Xeon)."]}